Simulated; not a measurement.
{"formula": "FeCo2Ir", "space_group": "P4/mmm", "property": "Mössbauer parameters", "of": {"nucleus": "193Ir"}, "method": {"name": "r²SCAN", "program": "dft", "known_error": "These runs use the DFT code's usual PAW data, as the ground state did."}, "notes": ["The hyperfine field rests on the calculated magnetic order, leaves out its orbital and dipolar parts, which can be as large, and isn't given as a value. It has hardly been tested at this nucleus, and may be several times off.", "Spin–orbit coupling is left out, which can move the gradients at and beside Ir. In our tests it moved some heavy elements' by next to nothing, and Bi's in Bi₂Se₃ by over half.", "The gradients are those of the magnetic state, whose order, uneven filling of the orbitals or slight distortion can give a site a gradient or an asymmetry that the structure's symmetry forbids.", "The remaining notes are on the crystal's structure and ground state.", "r²SCAN puts the magnetic metals Cr, Fe and Co too low in energy beside many of their compounds, so one that has been made can seem unstable, most of all where that element is among its competing phases.", "The magnetic orders were compared without spin–orbit coupling, which is strong on Ir, and can change which is lowest.", "r²SCAN can give a metal moments that are too large, or that the real one lacks, and can choose the wrong order."], "values": {"sites": {"Ir": {"isomer_shift_mm_per_s": 0.69, "quadrupole_splitting_mm_per_s": -0.08, "Vzz_1e21_V_per_m2": -0.54, "asymmetry": 0, "Vzz_axis": "along c", "contact_hyperfine_field_T": null}}}, "structure": {"cell": {"a": 3.639, "c": 3.715}, "sites": [["Fe", "1a", 0, 0, 0], ["Co", "2e", 0, 0.5, 0.5], ["Ir", "1c", 0.5, 0.5, 0]], "relaxed_in": "r²SCAN", "starting_structure": "a calculated one from the Alexandria database"}, "ground_state": {"method": "r²SCAN", "program": "dft", "energy_above_hull_meV_per_atom": 86, "magnetic_order": "ferromagnetic"}, "notes_on_the_results": {"notes": ["The parameters are for atoms at rest. Velocities are for the γ ray of 73 keV. The splitting has the sign of eQVzz, for the ground level's tabulated quadrupole moment Q of +751 mb (Stone, IAEA, INDC(NDS)-0833, 2021).", "At Ir, a coarser mesh of k-points changes the quadrupole splitting by 0.01 mm/s.", "At Ir the calculation gives a contact hyperfine field of −134.7 T, counted as positive along the crystal's net spin moment.", "By Löwdin's projections in the DFT code, Ir's d orbitals hold 8.19 electrons, and dxy + dx²−y² − (dxz + dyz)/2 − dz² is +0.03, with z along the axis of Vzz. These counts move charge from anions to cations, so they compare only between sites with like neighbours, and to about 0.03 electron. A positive imbalance makes Vzz more positive, but uneven p orbitals, which aren't counted, often outweigh it.", "The isomer shift is against Ir metal, from the density at the nucleus by a straight line that is fitted to the measured shifts of 7 sites. So few sites make the known error itself unsure, and five of them are complex ions, which we calculated in salts of our own choice."]}, "run_times": {"this_property": ["r²SCAN single point with electric field gradients (4 atoms, 20,328 k-points, spin-polarised): 62 s on 16 vCPUs (Intel Xeon).", "r²SCAN single point with electric field gradients on a coarser k-mesh as a check (4 atoms, 7,680 k-points, spin-polarised): 1.8 min on 4 vCPUs (Intel Xeon).", "r²SCAN single point (4 atoms, 4,056 k-points, spin-polarised): 2.2 min on 4 vCPUs (Intel Xeon).", "Together these used 33 vCPU-minutes."]}}